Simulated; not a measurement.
{"formula": "Na2MnSe3", "space_group": "C2/m", "property": "magnetic ground state among collinear orders", "method": {"name": "r²SCAN", "program": "dft", "known_error": "On insulators without a U in our tests, it told rightly whether a magnet has a net moment or is an antiferromagnet in 124 of 135, missed measured ordered moments by 0.4 μB on average, and gave an order to 9 of 22 that really have none. Its competing phases and elements may have used any of our builds. Put on one zero, their energies agreed within 0.13 meV per atom in nine of ten, but about one magnetic run in fifty ended in another state."}, "notes": ["The moments are spins alone, and a site's is that within a sphere whose radius is about 0.4 of its atom's shortest bond."], "caution": "Some of these results are doubtful; see the notes after them.", "values": {"magnetic_order": "antiferromagnetic", "kind_of_order_is_decided_in_this_method": true, "net_moment_μB_per_formula_unit": 0.0, "site_moments_μB": {"Mn": [3.31, -3.31]}, "list_of_orders": [{"order": "spins opposed in all of the Mn–Mn pairs at 3.87 Å, all at 3.91 Å, none at 7.11 Å and all at 7.15 Å", "energy_meV_per_magnetic_atom": -3.1}, {"order": "the ground state's order (spins opposed in all of the Mn–Mn pairs at 3.87 Å, all at 3.91 Å, all at 7.11 Å and none at 7.15 Å)", "energy_meV_per_magnetic_atom": -3.0}, {"order": "parallel spins", "energy_meV_per_magnetic_atom": 0}, {"order": "spins opposed in none of the Mn–Mn pairs at 3.87 Å, none at 3.91 Å, all at 7.11 Å and all at 7.15 Å", "energy_meV_per_magnetic_atom": 0.5}]}, "structure": {"cell": {"a": 6.692, "b": 11.614, "c": 7.17, "beta": 108.77}, "sites": [["Na", "2a", 0, 0, 0], ["Na", "2d", 0, 0.5, 0.5], ["Na", "4g", 0, 0.3466, 0], ["Mn", "4h", 0, 0.1677, 0.5], ["Se", "4i", 0.1944, 0, 0.7067], ["Se", "8j", 0.24, 0.1896, 0.2938]], "relaxed_in": "r²SCAN", "starting_structure": "a calculated one from the Alexandria database"}, "ground_state": {"method": "r²SCAN", "program": "dft", "energy_above_hull_meV_per_atom": 13}, "notes_on_the_results": {"notes": ["By their coarse meshes of k-points, the list's energies can be several meV off.", "Spins are opposed in all of the Mn–Mn pairs at 3.85 Å and in all at 3.90 Å. The spins form alternating (010) layers, 1.9 to 3.9 Å apart.", "This is the lowest state found from 12 collinear starts. The list's distances and energies, per Mn, are from rougher runs with fewer k-points, on the structure relaxed from parallel spins. With the two compared states relaxed and with the full k-points, this state lies 4.6 meV per Mn below parallel spins. The list leaves out further states, from +9.3 up.", "Without a U, the gap in r²SCAN of a compound with moments on an open d shell can be several times too narrow."]}}